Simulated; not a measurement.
{"formula": "Ca(HF)(AsF6)2", "space_group": "P2_1/c", "property": "refractive index and optical absorption", "method": {"name": "r²SCAN by independent particles, moved to HSE06's gap, without excitons, local fields, phonons or spin–orbit coupling", "program": "dft", "known_error": "In our tests on 54 crystals with direct gaps over 1.2 eV, it missed the refractive index measured below the gap by 3% on average, while Abbe numbers were about a quarter too high, and absorption near the edge was often only half the measured."}, "notes": ["The onsets rest on HSE06's gap, which is too narrow in such halides, and leave out excitons, which lower a real edge and so take back part of that error. In our tests on five, that gap lay from 1.5 eV under the measured edge of absorption to 0.3 above it.", "The remaining notes are on the crystal's structure and ground state.", "The gap of a halide in r²SCAN is typically 25 to 35% too narrow, by our tests."], "caution": "The crystal's structure or ground state is in some doubt; see the notes after the results.", "values": {"refractive_index_at_long_wavelengths": 1.39, "electronic_permittivity": 1.92, "refractive_index_at_589_nm": 1.39, "refractive_index_at_589_nm_by_polarisation": {"at 41° from c": 1.39, "along b": 1.39, "at 28° from a": 1.4}, "birefringence_at_long_wavelengths": 0.016, "birefringence_at_589_nm": 0.017, "abbe_number": 100, "onset_of_direct_absorption_at_1_per_μm_eV": 8.48, "onset_above_band_gap_eV": 0.43, "onset_of_direct_absorption_at_10_per_μm_eV": 8.96, "direct_absorption_at_589_nm_per_μm": 0, "efficiency_of_an_ideal_solar_cell_0.5_μm_thick_by_direct_absorption_percent": 0.0}, "structure": {"cell": {"a": 9.602, "b": 9.384, "c": 10.519, "beta": 102.79}, "sites": [["Ca", "4e", 0.2453, 0.1635, -0.0125], ["As", "4e", 0.0059, 0.6696, 0.3227], ["As", "4e", 0.4983, 0.6317, 0.7028], ["H", "4e", 0.3171, 0.0342, 0.4083], ["F", "4e", 0.0398, 0.2549, 0.042], ["F", "4e", 0.0387, 0.5803, 0.1924], ["F", "4e", 0.1058, 0.2084, 0.7808], ["F", "4e", 0.1084, 0.546, 0.4304], ["F", "4e", 0.1477, 0.0666, 0.1774], ["F", "4e", 0.1476, 0.7192, 0.8367], ["F", "4e", 0.2616, 0.082, 0.4577], ["F", "4e", 0.3565, 0.7612, 0.202], ["F", "4e", 0.3528, 0.0304, 0.8063], ["F", "4e", 0.3939, 0.5192, 0.5855], ["F", "4e", 0.3898, 0.2569, 0.1839], ["F", "4e", 0.463, 0.5269, 0.8273], ["F", "4e", 0.4597, 0.2323, 0.9256]], "relaxed_in": "r²SCAN", "starting_structure": "a measured one from the Crystallography Open Database"}, "ground_state": {"method": "r²SCAN", "program": "dft", "energy_above_hull_meV_per_atom": 1, "magnetic_order": "none"}, "notes_on_the_results": {"notes": ["Every transition is moved up by 1.61 eV, which makes the least direct gap 8.05 eV, as in HSE06. That is also its band gap. The calculated cell is nearly 2 copies of a smaller one, whose bands it folds together, so the least direct gap here may be an indirect gap of that smaller cell.", "The transition across r²SCAN's least direct gap, at Γ in this cell's folded zone, is weak: its Kane energy 2|p|²/m is 0.01 eV, as a mean over polarisations. That is summed over the 3 transitions within about 0.03 eV of the lowest. The first transition at that point whose mean Kane energy is 1 eV or more lies 0.71 eV higher.", "Direct absorption that is under 1 per μm, but can still matter in a thick piece, begins at the least direct gap of 8.05 eV.", "Some polarisation reaches 1 per μm at 8.37 eV, and at 8.55 eV all of them do, a spread of 0.18 eV. The first polarisation lies at 33° from c and the last at 8° from a, 78° apart.", "Up to 15 eV, the mean ε₂, smoothed by 0.1 eV, has peaks of 1.3 at 9.7 eV, 0.31 at 11.8 eV, 3.5 at 13.3 eV and 2.4 at 13.8 eV.", "The remaining notes are on the crystal's structure and ground state.", "The crystal's relaxation moved far from the starting structure."]}, "run_times": {"this_property": ["HSE06 single point with band energies (68 atoms, 6 k-points, bands at 6 k-points): 65 s on 32 vCPUs (Intel Xeon).", "r²SCAN single point with independent-particle optics (68 atoms, 3×3×3 k-mesh, 496 bands, k·p interpolation between the k-points): 3.1 min on 16 vCPUs (Intel Xeon).", "r²SCAN single point with independent-particle optics (68 atoms, 3×3×3 k-mesh, 1 k-point for the optics, 157 empty bands): 45 s on 16 vCPUs (Intel Xeon).", "Together these used 97 vCPU-minutes."]}}